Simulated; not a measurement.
{"formula": "Cr2Ru5SiB2", "space_group": "P4/mbm", "property": "magnetic ground state among collinear orders", "method": {"name": "r²SCAN", "program": "dft", "known_error": "On metals of V to Ni other than oxides and halides in our tests, it told rightly whether a magnet has a net moment or is an antiferromagnet in 82 of 96, made strong magnets' net moments 14% too large on average, and gave moments to 13 of 22 that have no magnetic order. Its competing phases and elements may have used any of our builds. Put on one zero, their energies agreed within 0.13 meV per atom in nine of ten, but about one magnetic run in fifty ended in another state."}, "notes": ["The moments are spins alone, and a site's is that within a sphere whose radius is about 0.4 of its atom's shortest bond.", "r²SCAN puts the magnetic metals Cr, Fe and Co too low in energy beside many of their compounds, so one that has been made can seem unstable, most of all where that element is among its competing phases.", "Plain r²SCAN's moments in the antiferromagnetic metals that we tested were about right where the measured ones are large, but 1 to 2 μB too high where those are about 2 μB or less. Plain r²SCAN also gives moments, small or large, to many metals that have no magnetic order."], "caution": "Some of these results are doubtful; see the notes after them.", "structure": {"cell": {"a": 9.088, "c": 2.881}, "sites": [["Cr", "4g", 0.1774, 0.6774, 0], ["Ru", "2c", 0, 0.5, 0.5], ["Ru", "8j", 0.0671, 0.2096, 0.5], ["Si", "2a", 0, 0, 0], ["B", "4g", 0.3739, 0.8739, 0]], "relaxed_in": "r²SCAN", "starting_structure": "a calculated one from the Alexandria database"}, "values": {"magnetic_order": "antiferromagnetic", "kind_of_order_is_decided_in_this_method": true, "net_moment_μB_per_formula_unit": 0.0, "site_moments_μB": {"Cr": [2.68, -2.68]}, "list_of_orders": [{"order": "the ground state's order (spins opposed in all of the Cr–Cr pairs at 2.90 Å, none at 4.55 Å, all at 4.73 Å and none at 6.70 Å)", "energy_meV_per_magnetic_atom": -49}, {"order": "spins opposed in all of the Cr–Cr pairs at 2.90 Å, all at 4.55 Å, half at 4.73 Å and none at 6.70 Å", "energy_meV_per_magnetic_atom": -3.7}, {"order": "parallel spins", "energy_meV_per_magnetic_atom": 0}, {"order": "spins opposed in all of the Cr–Cr pairs at 2.90 Å, all at 4.55 Å, half at 4.73 Å and all at 6.70 Å", "energy_meV_per_magnetic_atom": 7.1}]}, "ground_state": {"method": "r²SCAN", "program": "dft", "energy_above_hull_meV_per_atom": 9}, "notes_on_the_results": {"notes": ["By their coarse meshes of k-points, the list's energies can be several meV off.", "Spins are opposed in all of the Cr–Cr pairs at 2.88 Å.", "This is the lowest state found from 13 collinear starts. The list's distances and energies, per Cr, are from rougher runs with fewer k-points, on the structure relaxed from parallel spins. With the two compared states relaxed and with the full k-points, this state lies 56 meV per Cr below parallel spins. The list leaves out further states, from +61 up."]}}